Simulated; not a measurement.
{"series": "A free film of monoclinic (P2₁/c) ZrO2 with (-111) faces, 6 layers of cations thick, at its crystal's own lattice, with both faces ended alike, doped with 1 × (2 Al for Zr and 1 O vacancy) in the cell", "what_changes": "the ending", "about": "These values are gathered from the members' own records, and the series may have further members that aren't given here. A pair of members is compared in the methods that have both. The methods disagree on it if two put it in opposite orders, each by more than any stated margin, and it's otherwise too close to tell if one is within that margin. Signs are counted likewise. A percentage is null where the mean size is within the margin. Agreement between methods doesn't show that they're right.", "quantities": [{"quantity": "the segregation energy from the middle to the top layer, in eV for each atom of the first-named dopant", "methods_and_checks": ["Single points, in VASP unless another code is named, on r²SCAN+rVV10 structures that the learned potential PET-MAD searched, at 0 K with static nuclei. One-shot HSE06 is HSE06's energy and levels on r²SCAN+rVV10's orbitals, without self-consistency. Each member is in the lowest form that was found to keep its phase and its dopants' depth, and their sites in those needn't be alike. r²SCAN+rVV10's segregation energies, against 4 estimated from annealed surfaces (Y in ZrO2 and Al2O3, Ca in MgO and Mg in Al2O3): 143% off on average (our mark is 50%), and 3 are too large in size; 4 of 4 have the right sign. This missed our marks. Their trends across dopants, and the solution energies, are unchecked. A search with twice the effort, from another seed, found a lower form, by over 0.05 eV a cell, in 3 of 35 of the dopants' depths that keep their phase. The largest gain was 1.05 eV a cell, or 70% of their mean solution energy."], "members": [{"member": "bare", "note": "Its record lists doubts.", "r²SCAN+rVV10": -0.672, "r²SCAN": -0.614, "PBEsol": -0.568, "LDA": -0.596, "one-shot HSE06": -0.561}, {"member": "2 × (H2O taken up) on each face", "note": "Its record lists doubts.", "r²SCAN+rVV10": -1.099, "r²SCAN": -1.046, "PBEsol": -0.96, "LDA": -1.076, "one-shot HSE06": -1.056}], "agreement": {"margin": 0.03, "all methods": {"on_each_member's_sign": {"agree": 2, "disagree": 0}, "on_each_pair's_order": {"agree": 1, "disagree": 0}}, "r²SCAN against r²SCAN+rVV10": {"on_each_member's_sign": {"agree": 2, "disagree": 0}, "on_each_pair's_order": {"agree": 1, "disagree": 0}, "mean_difference": 0.0555, "mean_absolute_difference_as_percent_of_the_mean_size": 6.3, "mean_absolute_difference_in_changes_between_members_as_percent_of_their_mean_size": 1.2}, "PBEsol against r²SCAN+rVV10": {"on_each_member's_sign": {"agree": 2, "disagree": 0}, "on_each_pair's_order": {"agree": 1, "disagree": 0}, "mean_difference": 0.122, "mean_absolute_difference_as_percent_of_the_mean_size": 13.7, "mean_absolute_difference_in_changes_between_members_as_percent_of_their_mean_size": 8.2}, "LDA against r²SCAN+rVV10": {"on_each_member's_sign": {"agree": 2, "disagree": 0}, "on_each_pair's_order": {"agree": 1, "disagree": 0}, "mean_difference": 0.0495, "mean_absolute_difference_as_percent_of_the_mean_size": 5.6, "mean_absolute_difference_in_changes_between_members_as_percent_of_their_mean_size": 12.4}, "one-shot HSE06 against r²SCAN+rVV10": {"on_each_member's_sign": {"agree": 2, "disagree": 0}, "on_each_pair's_order": {"agree": 1, "disagree": 0}, "mean_difference": 0.077, "mean_absolute_difference_as_percent_of_the_mean_size": 8.7, "mean_absolute_difference_in_changes_between_members_as_percent_of_their_mean_size": 15.9}}}, {"quantity": "the segregation energy from the middle to the second layer, in eV for each atom of the first-named dopant", "methods_and_checks": ["Single points, in VASP unless another code is named, on r²SCAN+rVV10 structures that the learned potential PET-MAD searched, at 0 K with static nuclei. One-shot HSE06 is HSE06's energy and levels on r²SCAN+rVV10's orbitals, without self-consistency. Each member is in the lowest form that was found to keep its phase and its dopants' depth, and their sites in those needn't be alike. r²SCAN+rVV10's segregation energies, against 4 estimated from annealed surfaces (Y in ZrO2 and Al2O3, Ca in MgO and Mg in Al2O3): 143% off on average (our mark is 50%), and 3 are too large in size; 4 of 4 have the right sign. This missed our marks. Their trends across dopants, and the solution energies, are unchecked. A search with twice the effort, from another seed, found a lower form, by over 0.05 eV a cell, in 3 of 35 of the dopants' depths that keep their phase. The largest gain was 1.05 eV a cell, or 70% of their mean solution energy."], "members": [{"member": "bare", "note": "Its record lists doubts.", "r²SCAN+rVV10": -0.467, "r²SCAN": -0.398, "PBEsol": -0.433, "LDA": -0.526, "one-shot HSE06": -0.357}, {"member": "2 × (H2O taken up) on each face", "note": "Its record lists doubts.", "r²SCAN+rVV10": -0.435, "r²SCAN": -0.373, "PBEsol": -0.408, "LDA": -0.5, "one-shot HSE06": -0.349}], "agreement": {"margin": 0.03, "all methods": {"on_each_member's_sign": {"agree": 2, "disagree": 0}, "on_each_pair's_order": {"agree": 0, "disagree": 0, "too_close_to_tell": 1}}, "r²SCAN against r²SCAN+rVV10": {"on_each_member's_sign": {"agree": 2, "disagree": 0}, "on_each_pair's_order": {"agree": 0, "disagree": 0, "too_close_to_tell": 1}, "mean_difference": 0.0655, "mean_absolute_difference_as_percent_of_the_mean_size": 14.5, "mean_absolute_difference_in_changes_between_members_as_percent_of_their_mean_size": 21.9}, "PBEsol against r²SCAN+rVV10": {"on_each_member's_sign": {"agree": 2, "disagree": 0}, "on_each_pair's_order": {"agree": 0, "disagree": 0, "too_close_to_tell": 1}, "mean_difference": 0.0305, "mean_absolute_difference_as_percent_of_the_mean_size": 6.8, "mean_absolute_difference_in_changes_between_members_as_percent_of_their_mean_size": 21.9}, "LDA against r²SCAN+rVV10": {"on_each_member's_sign": {"agree": 2, "disagree": 0}, "on_each_pair's_order": {"agree": 0, "disagree": 0, "too_close_to_tell": 1}, "mean_difference": -0.062, "mean_absolute_difference_as_percent_of_the_mean_size": 13.7, "mean_absolute_difference_in_changes_between_members_as_percent_of_their_mean_size": 18.8}, "one-shot HSE06 against r²SCAN+rVV10": {"on_each_member's_sign": {"agree": 2, "disagree": 0}, "on_each_pair's_order": {"agree": 0, "disagree": 0, "too_close_to_tell": 1}, "mean_difference": 0.098, "mean_absolute_difference_as_percent_of_the_mean_size": 21.7, "mean_absolute_difference_in_changes_between_members_as_percent_of_their_mean_size": 75.0}}}, {"quantity": "the segregation energy from the second to the top layer, in eV for each atom of the first-named dopant", "methods_and_checks": ["Single points, in VASP unless another code is named, on r²SCAN+rVV10 structures that the learned potential PET-MAD searched, at 0 K with static nuclei. One-shot HSE06 is HSE06's energy and levels on r²SCAN+rVV10's orbitals, without self-consistency. Each member is in the lowest form that was found to keep its phase and its dopants' depth, and their sites in those needn't be alike. r²SCAN+rVV10's segregation energies, against 4 estimated from annealed surfaces (Y in ZrO2 and Al2O3, Ca in MgO and Mg in Al2O3): 143% off on average (our mark is 50%), and 3 are too large in size; 4 of 4 have the right sign. This missed our marks. Their trends across dopants, and the solution energies, are unchecked. A search with twice the effort, from another seed, found a lower form, by over 0.05 eV a cell, in 3 of 35 of the dopants' depths that keep their phase. The largest gain was 1.05 eV a cell, or 70% of their mean solution energy."], "members": [{"member": "bare", "note": "Its record lists doubts.", "r²SCAN+rVV10": -0.205, "r²SCAN": -0.216, "PBEsol": -0.135, "LDA": -0.071, "one-shot HSE06": -0.203}, {"member": "2 × (H2O taken up) on each face", "note": "Its record lists doubts.", "r²SCAN+rVV10": -0.664, "r²SCAN": -0.674, "PBEsol": -0.552, "LDA": -0.576, "one-shot HSE06": -0.706}], "agreement": {"margin": 0.03, "all methods": {"on_each_member's_sign": {"agree": 2, "disagree": 0}, "on_each_pair's_order": {"agree": 1, "disagree": 0}}, "r²SCAN against r²SCAN+rVV10": {"on_each_member's_sign": {"agree": 2, "disagree": 0}, "on_each_pair's_order": {"agree": 1, "disagree": 0}, "mean_difference": -0.0105, "mean_absolute_difference_as_percent_of_the_mean_size": 2.4, "mean_absolute_difference_in_changes_between_members_as_percent_of_their_mean_size": 0.2}, "PBEsol against r²SCAN+rVV10": {"on_each_member's_sign": {"agree": 2, "disagree": 0}, "on_each_pair's_order": {"agree": 1, "disagree": 0}, "mean_difference": 0.091, "mean_absolute_difference_as_percent_of_the_mean_size": 20.9, "mean_absolute_difference_in_changes_between_members_as_percent_of_their_mean_size": 9.2}, "LDA against r²SCAN+rVV10": {"on_each_member's_sign": {"agree": 2, "disagree": 0}, "on_each_pair's_order": {"agree": 1, "disagree": 0}, "mean_difference": 0.111, "mean_absolute_difference_as_percent_of_the_mean_size": 25.5, "mean_absolute_difference_in_changes_between_members_as_percent_of_their_mean_size": 10.0}, "one-shot HSE06 against r²SCAN+rVV10": {"on_each_member's_sign": {"agree": 2, "disagree": 0}, "on_each_pair's_order": {"agree": 1, "disagree": 0}, "mean_difference": -0.02, "mean_absolute_difference_as_percent_of_the_mean_size": 5.1, "mean_absolute_difference_in_changes_between_members_as_percent_of_their_mean_size": 9.6}}}, {"quantity": "the solution energy in the middle, against the dopants' and the host's own compounds, in eV for each atom of the first-named dopant", "methods_and_checks": ["Single points, in VASP unless another code is named, on r²SCAN+rVV10 structures that the learned potential PET-MAD searched, at 0 K with static nuclei. One-shot HSE06 is HSE06's energy and levels on r²SCAN+rVV10's orbitals, without self-consistency. Each member is in the lowest form that was found to keep its phase and its dopants' depth, and their sites in those needn't be alike. r²SCAN+rVV10's segregation energies, against 4 estimated from annealed surfaces (Y in ZrO2 and Al2O3, Ca in MgO and Mg in Al2O3): 143% off on average (our mark is 50%), and 3 are too large in size; 4 of 4 have the right sign. This missed our marks. Their trends across dopants, and the solution energies, are unchecked. A search with twice the effort, from another seed, found a lower form, by over 0.05 eV a cell, in 3 of 35 of the dopants' depths that keep their phase. The largest gain was 1.05 eV a cell, or 70% of their mean solution energy."], "members": [{"member": "bare", "note": "Its record lists doubts.", "r²SCAN+rVV10": 1.571, "r²SCAN": 1.484, "PBEsol": 1.445, "LDA": 1.585, "one-shot HSE06": 1.435}, {"member": "2 × (H2O taken up) on each face", "note": "Its record lists doubts.", "r²SCAN+rVV10": 1.537, "r²SCAN": 1.454, "PBEsol": 1.404, "LDA": 1.535, "one-shot HSE06": 1.418}], "agreement": {"margin": 0.03, "all methods": {"on_each_member's_sign": {"agree": 2, "disagree": 0}, "on_each_pair's_order": {"agree": 0, "disagree": 0, "too_close_to_tell": 1}}, "r²SCAN against r²SCAN+rVV10": {"on_each_member's_sign": {"agree": 2, "disagree": 0}, "on_each_pair's_order": {"agree": 0, "disagree": 0, "too_close_to_tell": 1}, "mean_difference": -0.085, "mean_absolute_difference_as_percent_of_the_mean_size": 5.5, "mean_absolute_difference_in_changes_between_members_as_percent_of_their_mean_size": 11.8}, "PBEsol against r²SCAN+rVV10": {"on_each_member's_sign": {"agree": 2, "disagree": 0}, "on_each_pair's_order": {"agree": 1, "disagree": 0}, "mean_difference": -0.129, "mean_absolute_difference_as_percent_of_the_mean_size": 8.3, "mean_absolute_difference_in_changes_between_members_as_percent_of_their_mean_size": 20.6}, "LDA against r²SCAN+rVV10": {"on_each_member's_sign": {"agree": 2, "disagree": 0}, "on_each_pair's_order": {"agree": 1, "disagree": 0}, "mean_difference": 0.006, "mean_absolute_difference_as_percent_of_the_mean_size": 0.5, "mean_absolute_difference_in_changes_between_members_as_percent_of_their_mean_size": 47.1}, "one-shot HSE06 against r²SCAN+rVV10": {"on_each_member's_sign": {"agree": 2, "disagree": 0}, "on_each_pair's_order": {"agree": 0, "disagree": 0, "too_close_to_tell": 1}, "mean_difference": -0.127, "mean_absolute_difference_as_percent_of_the_mean_size": 8.2, "mean_absolute_difference_in_changes_between_members_as_percent_of_their_mean_size": 50.0}}}, {"quantity": "the solution energy in the top layer, against the dopants' and the host's own compounds, in eV for each atom of the first-named dopant", "methods_and_checks": ["Single points, in VASP unless another code is named, on r²SCAN+rVV10 structures that the learned potential PET-MAD searched, at 0 K with static nuclei. One-shot HSE06 is HSE06's energy and levels on r²SCAN+rVV10's orbitals, without self-consistency. Each member is in the lowest form that was found to keep its phase and its dopants' depth, and their sites in those needn't be alike. r²SCAN+rVV10's segregation energies, against 4 estimated from annealed surfaces (Y in ZrO2 and Al2O3, Ca in MgO and Mg in Al2O3): 143% off on average (our mark is 50%), and 3 are too large in size; 4 of 4 have the right sign. This missed our marks. Their trends across dopants, and the solution energies, are unchecked. A search with twice the effort, from another seed, found a lower form, by over 0.05 eV a cell, in 3 of 35 of the dopants' depths that keep their phase. The largest gain was 1.05 eV a cell, or 70% of their mean solution energy."], "members": [{"member": "bare", "note": "Its record lists doubts.", "r²SCAN+rVV10": 0.898, "r²SCAN": 0.87, "PBEsol": 0.878, "LDA": 0.989, "one-shot HSE06": 0.874}, {"member": "2 × (H2O taken up) on each face", "note": "Its record lists doubts.", "r²SCAN+rVV10": 0.438, "r²SCAN": 0.407, "PBEsol": 0.444, "LDA": 0.459, "one-shot HSE06": 0.363}], "agreement": {"margin": 0.03, "all methods": {"on_each_member's_sign": {"agree": 2, "disagree": 0}, "on_each_pair's_order": {"agree": 1, "disagree": 0}}, "r²SCAN against r²SCAN+rVV10": {"on_each_member's_sign": {"agree": 2, "disagree": 0}, "on_each_pair's_order": {"agree": 1, "disagree": 0}, "mean_difference": -0.0295, "mean_absolute_difference_as_percent_of_the_mean_size": 4.4, "mean_absolute_difference_in_changes_between_members_as_percent_of_their_mean_size": 0.7}, "PBEsol against r²SCAN+rVV10": {"on_each_member's_sign": {"agree": 2, "disagree": 0}, "on_each_pair's_order": {"agree": 1, "disagree": 0}, "mean_difference": -0.007, "mean_absolute_difference_as_percent_of_the_mean_size": 1.9, "mean_absolute_difference_in_changes_between_members_as_percent_of_their_mean_size": 5.7}, "LDA against r²SCAN+rVV10": {"on_each_member's_sign": {"agree": 2, "disagree": 0}, "on_each_pair's_order": {"agree": 1, "disagree": 0}, "mean_difference": 0.056, "mean_absolute_difference_as_percent_of_the_mean_size": 8.4, "mean_absolute_difference_in_changes_between_members_as_percent_of_their_mean_size": 15.2}, "one-shot HSE06 against r²SCAN+rVV10": {"on_each_member's_sign": {"agree": 2, "disagree": 0}, "on_each_pair's_order": {"agree": 1, "disagree": 0}, "mean_difference": -0.0495, "mean_absolute_difference_as_percent_of_the_mean_size": 7.4, "mean_absolute_difference_in_changes_between_members_as_percent_of_their_mean_size": 11.1}}}, {"quantity": "the change in the top's vacuum level over the bottom's, with the dopants in the top layer, in eV", "methods_and_checks": [{"for": ["bare"], "about": "Single points, in VASP unless another code is named, on r²SCAN+rVV10 structures that the learned potential PET-MAD searched, at 0 K with static nuclei. One-shot HSE06 is HSE06's energy and levels on r²SCAN+rVV10's orbitals, without self-consistency. Each member is in the lowest form that was found to keep its phase and its dopants' depth, and their sites in those needn't be alike. It hasn't been checked against measurements. A search with twice the effort, from another seed, found a lower form, by over 0.05 eV a cell, in 3 of 35 of the dopants' depths that keep their phase. The largest gain was 1.05 eV a cell, or 70% of their mean solution energy. A doped film often has several nearly tied forms, and which is lowest can change the vacuum's step by 1 eV, or as much as its whole size."}, {"for": ["2 × (H2O taken up) on each face"], "about": "Single points, in VASP unless another code is named, on r²SCAN+rVV10 structures that the learned potential PET-MAD searched, at 0 K with static nuclei. One-shot HSE06 is HSE06's energy and levels on r²SCAN+rVV10's orbitals, without self-consistency. Each member is in the lowest form that was found to keep its phase and its dopants' depth, and their sites in those needn't be alike. It hasn't been checked against measurements. A search with twice the effort, from another seed, found a lower form, by over 0.05 eV a cell, in 3 of 35 of the dopants' depths that keep their phase. The largest gain was 1.05 eV a cell, or 70% of their mean solution energy. With hydrogen on the faces, the levels depend on which of several nearly tied arrangements is lowest. In 33 of our first 94 watered films with several forms, those within 0.1 eV of each other differed by over 0.5 eV in the vacuum's step, and by up to 1.9 eV, or 30% of an ionisation energy. A doped film often has several nearly tied forms, and which is lowest can change the vacuum's step by 1 eV, or as much as its whole size."}], "members": [{"member": "bare", "note": "Its record lists doubts.", "r²SCAN+rVV10": 0.11, "r²SCAN": 0.11, "PBEsol": 0.1, "LDA": 0.09}, {"member": "2 × (H2O taken up) on each face", "note": "Its record lists doubts.", "r²SCAN+rVV10": -0.73, "r²SCAN": -0.73, "PBEsol": -0.7, "LDA": -0.71}], "agreement": {"margin": 0.05, "all methods": {"on_each_member's_sign": {"agree": 2, "disagree": 0}, "on_each_pair's_order": {"agree": 1, "disagree": 0}}, "r²SCAN against r²SCAN+rVV10": {"on_each_member's_sign": {"agree": 2, "disagree": 0}, "on_each_pair's_order": {"agree": 1, "disagree": 0}, "mean_difference": 0.0, "mean_absolute_difference_as_percent_of_the_mean_size": 0.0, "mean_absolute_difference_in_changes_between_members_as_percent_of_their_mean_size": 0.0}, "PBEsol against r²SCAN+rVV10": {"on_each_member's_sign": {"agree": 2, "disagree": 0}, "on_each_pair's_order": {"agree": 1, "disagree": 0}, "mean_difference": 0.01, "mean_absolute_difference_as_percent_of_the_mean_size": 4.8, "mean_absolute_difference_in_changes_between_members_as_percent_of_their_mean_size": 4.8}, "LDA against r²SCAN+rVV10": {"on_each_member's_sign": {"agree": 2, "disagree": 0}, "on_each_pair's_order": {"agree": 1, "disagree": 0}, "mean_difference": 0.0, "mean_absolute_difference_as_percent_of_the_mean_size": 4.8, "mean_absolute_difference_in_changes_between_members_as_percent_of_their_mean_size": 4.8}}}]}